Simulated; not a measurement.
{"formula": "La2NiPt6Ge", "space_group": "C2/m", "property": "plasma frequency and Fermi velocity", "method": {"name": "r²SCAN", "program": "The DFT code and BoltzTraP2 26.3.1", "known_error": "In our tests on 28 metals, its plasma frequencies missed the measured ones by 13% in the median and were mostly too high, most of all in the magnets Fe and FeSn, at 1.7 and 2.6 times the measured."}, "notes": ["BoltzTraP2 interpolated the bands from 768 irreducible k-points. The sums over the Fermi surface are at 300 K, without spin–orbit coupling. The plasma frequency is Drude's, unscreened. All electrons are taken to have one mean free path λ, which isn't calculated. Correlations that make electrons heavier are left out."], "structure": {"cell": {"a": 11.994, "b": 5.427, "c": 8.368, "beta": 132.96}, "sites": [["La", "4i", 0.2615, 0, 0.803], ["Ni", "2a", 0, 0, 0], ["Pt", "4i", 0.2476, 0, 0.386], ["Pt", "8j", -0.002, 0.2457, 0.7451], ["Ge", "2d", 0, 0.5, 0.5]], "relaxed_in": "r²SCAN", "starting_structure": "a calculated one from the Alexandria database"}, "values": {"plasma_frequency_eV": 2.92, "rms_fermi_velocity_1e5_m_per_s": 4.12, "resistivity_times_mean_free_path_1e-16_ohm_m2": 25.0, "lowest_plasma_frequency_eV": 2.71, "highest_plasma_frequency_eV": 3.17, "resistivity_times_mean_free_path_along_best_axis_1e-16_ohm_m2": 21.4, "resistivity_times_mean_free_path_along_worst_axis_1e-16_ohm_m2": 30.0}, "ground_state": {"method": "r²SCAN", "program": "dft", "energy_above_hull_meV_per_atom": 86, "magnetic_order": "none"}, "notes_on_the_results": {"notes": ["The plasma frequency is 3.17 eV at 16° from the normal to the ab plane, 2.85 along b and 2.71 at 16° from a, with a root mean square of 2.92. On their own k-mesh, these sums have 0.38 states per eV and atom at the Fermi level.", "The resistivity times λ is 21.4 × 10⁻¹⁶ Ω m² at 16° from the normal to the ab plane, 25.2 along b and 30.0 at 16° from a, with a harmonic mean of 25.0."]}, "run_times": {"this_property": ["r²SCAN single point with band energies, 5 runs (10 atoms, 256 k-points): from 17 s to 64 s (both of those: bands at 320 k-points) on 16 vCPUs, summing to 2.5 min.", "BoltzTraP2, band interpolation and Boltzmann transport, 3 runs (10 atoms, 5 bands): from 2 s (106 irreducible k-points) to 4 s (768 irreducible k-points) on 4 vCPUs (AMD EPYC), summing to 9 s.", "Together these used 41 vCPU-minutes."]}}